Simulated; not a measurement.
{"material": "amorphous Si₆₉Al₃₁ oxynitride with 40% N", "family": "silicate glasses and oxynitrides", "design": {"base": "Si", "second": "Al", "second_percent": 31, "third": null, "third_percent": 0, "fourth": null, "fourth_percent": 0, "nitrogen": 40}, "nominal_atomic_percent": {"Al": 12.22, "N": 24.24, "O": 36.35, "Si": 27.19}, "method": "One cell of this glass, which learned potentials quenched from the melt and DFT then relaxed. One cell's values scatter about the glass's. Springs kept the hot anions from pairing. So fast a quench leaves more disorder than a real glass has, and the composition may really crystallise or unmix. VASP then calculated the cells in r²SCAN+rVV10 at one k-point, without spin. A learned potential proposes how the ions follow a strain or a field, and directions in which it slides are pinned. That can leave one cell's modulus a fifth too high. The moduli are Voigt's averages, an upper bound. Neighbours are counted within 1.32 times the cation's usual distance to its three nearest anions, and their means are over the cations. The mean bond length averages each kind of bond's median. The formation energy is from the elements' crystals and molecules, with no correction. The electrons' responses are plain r²SCAN's. The spectrum is of independent electrons on a finer mesh, with the empty bands raised by HSE06's shift. Tauc's line is fitted where α is 30,000 to 200,000 per cm, and no gap is given where it ends well below the cells' lowest transitions. The index is at 633 nm, from ε∞ in a finite field, with that spectrum's dispersion.", "check_against_measurements": {"summary": "Against measurements on dense films and bulk glasses of oxides and oxynitrides, this method's mean error, and its root-mean-square error in a change, were: density 1% low and 5% (45 cases); Young's modulus 18% low and 21% (29 cases); index 1% high and 3% (34 cases); dielectric constant κ 3% low and 37% (76 cases); Tauc gap 13% low and 23% (31 cases, and 1 with no value). Over amorphous materials of all sorts, they were 1% high and 2% for 50 bond lengths, and 1% high and 13% for 53 coordination numbers. No formation energy or thermal conductivity was compared.", "properties": {"density": {"bar": "met", "least_change_taken_as_resolved": "12%"}, "Young's modulus": {"bar": "missed, with an error in a change of 21% (23% among films), against a bar of 11% and 64% for predicting no change", "least_change_taken_as_resolved": "26%"}, "refractive index": {"bar": "missed, with an error in a change of 4.1% among films, against a bar of 3.5% and 19% for predicting no change", "least_change_taken_as_resolved": "7%"}, "dielectric constant κ": {"bar": "missed, with an error in a change of 37% (45% among films), against a bar of 15% and 90% for predicting no change", "least_change_taken_as_resolved": "57%"}, "Tauc gap": {"bar": "missed, with an error in a change of 23%, against a bar of 9% and 39% for predicting no change", "least_change_taken_as_resolved": "26%"}, "mean bond length": {"bar": "missed, with an error in a change of 2.7% among films, against a bar of 2% and 22% for predicting no change", "least_change_taken_as_resolved": "4%"}, "mean coordination number": {"bar": "missed, with an error in a change of 13% (15% among films), against a bar of 10% and 69% for predicting no change", "least_change_taken_as_resolved": "17%"}}}, "atoms_in_the_cell": {"Al": 12, "N": 24, "O": 36, "Si": 27}, "density_g_per_cm3": 2.82, "youngs_modulus_gpa": 140.748, "mean_coordination": 4.103, "mean_bond_length_angstrom": 1.739, "formation_energy_ev_per_atom": -2.193, "static_dielectric_constant": 7.18, "refractive_index": 1.754, "tauc_gap_ev": 5.504, "bulk_modulus_gpa": 71.469, "shear_modulus_gpa": 60.058, "electronic_dielectric_constant": 3.016, "hse06_gap_between_levels_at_gamma_ev": 4.447, "failures": [], "structure_from_the_learned_potential": {"cubic_cell_side_angstrom": 10.573, "positions_angstrom": {"Al": [[6.398, 10.472, 4.245], [1.079, 0.539, 4.484], [3.826, 10.517, 10.202], [6.966, 5.893, 6.433], [5.936, 4.013, 8.357], [4.867, 6.937, 0.484], [7.648, 8.598, 6.773], [9.969, 1.494, 10.385], [6.271, 2.548, 2.771], [4.589, 4.512, 4.717], [0.576, 2.43, 2.144], [7.496, 10.412, 10.132]], "N": [[8.936, 5.289, 4.26], [4.178, 7.727, 2.024], [0.658, 8.54, 1.119], [4.187, 8.046, 7.268], [3.714, 1.765, 9.682], [1.609, 6.784, 3.04], [0.536, 5.892, 10.336], [6.144, 3.276, 10.02], [2.983, 0.054, 1.361], [10.375, 8.146, 8.791], [3.316, 5.815, 0.618], [1.227, 1.826, 6.049], [9.504, 8.825, 6.588], [1.778, 8.459, 6.81], [4.811, 2.152, 1.733], [2.023, 1.944, 3.45], [1.118, 4.472, 4.629], [7.912, 2.378, 5.673], [9.701, 2.763, 3.331], [1.28, 9.701, 3.284], [9.75, 8.111, 3.908], [7.453, 3.72, 2.015], [3.747, 8.91, 4.628], [9.799, 0.385, 4.598]], "O": [[7.344, 9.094, 0.692], [7.822, 9.714, 8.267], [7.77, 7.142, 5.467], [2.206, 2.68, 1.051], [5.716, 0.444, 10.27], [9.39, 10.459, 9.843], [0.118, 0.078, 7.704], [5.602, 0.789, 5.479], [7.381, 1.204, 3.427], [7.58, 4.458, 7.451], [10.474, 3.16, 0.547], [2.425, 6.855, 8.88], [7.603, 9.56, 5.164], [5.158, 5.559, 8.371], [9.939, 4.043, 6.483], [5.556, 9.89, 2.885], [1.025, 1.908, 9.156], [3.385, 3.505, 5.424], [0.33, 0.821, 1.268], [4.985, 7.933, 9.645], [6.773, 7.286, 7.614], [0.034, 6.426, 6.233], [2.779, 9.525, 9.277], [5.584, 2.872, 7.1], [8.19, 1.783, 0.135], [6.513, 6.471, 0.597], [5.618, 5.564, 5.505], [8.591, 4.442, 10.163], [9.791, 5.109, 1.914], [9.45, 2.263, 7.978], [2.863, 6.399, 5.542], [9.023, 7.18, 0.422], [5.707, 3.145, 4.346], [3.507, 5.26, 3.364], [7.58, 7.255, 2.718], [2.323, 4.157, 9.313]], "Si": [[2.773, 8.321, 8.234], [7.589, 7.554, 1.082], [10.276, 5.098, 5.349], [10.002, 4.756, 0.35], [6.147, 2.258, 5.749], [5.141, 2.038, 10.56], [3.189, 1.658, 2.039], [9.299, 9.42, 4.979], [1.345, 10.08, 1.608], [0.598, 8.187, 2.899], [5.237, 7.174, 8.246], [1.959, 2.965, 4.989], [9.558, 9.658, 8.358], [2.195, 5.664, 9.943], [3.206, 7.991, 5.861], [4.298, 8.95, 3.125], [0.416, 1.624, 7.551], [2.147, 5.748, 4.276], [0.232, 7.809, 7.094], [10.495, 7.552, 10.419], [2.34, 2.662, 9.909], [7.59, 3.365, 0.328], [8.482, 6.935, 3.998], [3.071, 6.466, 2.137], [8.867, 4.196, 2.894], [8.637, 3.253, 6.939], [8.78, 1.69, 4.277]]}}, "structure_relaxed_by_dft": {"cubic_cell_side_angstrom": 10.55, "positions_angstrom": {"Al": [[6.372, 10.457, 4.238], [1.088, 0.528, 4.479], [3.821, 10.486, 10.166], [6.943, 5.892, 6.428], [5.906, 4.02, 8.345], [4.865, 6.906, 0.479], [7.614, 8.594, 6.764], [9.949, 1.482, 10.367], [6.261, 2.552, 2.764], [4.577, 4.511, 4.712], [0.581, 2.428, 2.138], [7.48, 10.395, 10.114]], "N": [[8.904, 5.264, 4.255], [4.204, 7.66, 2.047], [0.672, 8.515, 1.111], [4.178, 8.046, 7.261], [3.711, 1.757, 9.65], [1.609, 6.76, 3.03], [0.544, 5.872, 10.306], [6.131, 3.273, 9.99], [2.978, 0.065, 1.334], [10.347, 8.119, 8.769], [3.312, 5.795, 0.602], [1.221, 1.815, 6.03], [9.47, 8.804, 6.579], [1.77, 8.44, 6.777], [4.809, 2.154, 1.724], [2.033, 1.945, 3.44], [1.107, 4.454, 4.624], [7.889, 2.374, 5.674], [9.686, 2.754, 3.324], [1.283, 9.677, 3.277], [9.726, 8.087, 3.898], [7.44, 3.721, 2.001], [3.762, 8.905, 4.631], [9.782, 0.378, 4.599]], "O": [[7.337, 9.074, 0.695], [7.793, 9.712, 8.251], [7.758, 7.127, 5.464], [2.203, 2.692, 1.037], [5.704, 0.433, 10.233], [9.374, 10.423, 9.832], [0.11, 0.075, 7.683], [5.565, 0.8, 5.46], [7.364, 1.213, 3.431], [7.551, 4.463, 7.444], [10.442, 3.147, 0.545], [2.413, 6.848, 8.849], [7.568, 9.544, 5.156], [5.131, 5.567, 8.381], [9.915, 4.031, 6.489], [5.556, 9.865, 2.863], [1.021, 1.898, 9.14], [3.381, 3.503, 5.425], [0.338, 0.816, 1.268], [4.964, 7.951, 9.646], [6.756, 7.283, 7.611], [0.035, 6.416, 6.205], [2.74, 9.52, 9.252], [5.562, 2.885, 7.087], [8.166, 1.774, 0.13], [6.514, 6.441, 0.565], [5.59, 5.584, 5.496], [8.576, 4.441, 10.125], [9.781, 5.1, 1.911], [9.422, 2.255, 7.986], [2.871, 6.384, 5.523], [9.017, 7.154, 0.437], [5.701, 3.159, 4.336], [3.492, 5.213, 3.349], [7.548, 7.228, 2.713], [2.32, 4.146, 9.26]], "Si": [[2.751, 8.318, 8.208], [7.575, 7.532, 1.076], [10.244, 5.077, 5.343], [9.983, 4.747, 0.344], [6.125, 2.265, 5.738], [5.134, 2.03, 10.526], [3.19, 1.657, 2.022], [9.267, 9.395, 4.965], [1.36, 10.052, 1.601], [0.6, 8.167, 2.891], [5.221, 7.183, 8.247], [1.959, 2.955, 4.984], [9.531, 9.633, 8.34], [2.194, 5.648, 9.902], [3.209, 7.976, 5.85], [4.342, 8.878, 3.14], [0.414, 1.618, 7.535], [2.135, 5.725, 4.271], [0.226, 7.794, 7.073], [10.482, 7.532, 10.397], [2.341, 2.656, 9.873], [7.574, 3.365, 0.318], [8.459, 6.91, 3.991], [3.066, 6.423, 2.13], [8.851, 4.181, 2.883], [8.608, 3.246, 6.946], [8.77, 1.686, 4.279]]}}, "run_times": ["melt and quench on the learned potential PET-MAD-S 1.6 (with VASP's single points, to correct its pressure), 6 runs (99 atoms): 6,741 to 7,685 s each on 4 vCPUs (AMD EPYC).", "r²SCAN+rVV10 relaxation in VASP, 6 runs (99 atoms): 188 to 415 s each on 16 vCPUs (AMD EPYC, Intel Xeon).", "r²SCAN response to a field in VASP, 4 runs (99 atoms): 481 to 978 s each on 16 vCPUs (AMD EPYC).", "r²SCAN+rVV10 force constants in VASP, 4 runs (99 atoms): 304 to 604 s each on 16 vCPUs (AMD EPYC, Intel Xeon).", "r²SCAN+rVV10 elastic constants in VASP, 6 runs (99 atoms): 450 to 795 s each on 16 vCPUs (AMD EPYC, Intel Xeon).", "HSE06 levels in VASP, 4 runs (99 atoms): 90 to 135 s each on 16 vCPUs (AMD EPYC).", "r²SCAN optical spectrum in VASP, 4 runs (99 atoms): 359 to 462 s each on 16 vCPUs (AMD EPYC)."]}